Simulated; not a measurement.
{"film": "amorphous In–Ga–Zn oxide (In:Ga:Zn = 2:1:3)", "defect": "one added H", "series": "Added H atoms in amorphous In–Ga–Zn oxide (In:Ga:Zn = 2:1:3), from site to site", "method": "Plane-wave PAW DFT in our DFT code, at the one k-point (¼, ¼, ¼) and at the film's own fixed lattice. r²SCAN found the structures, with the middle of a smooth cutoff at 330 eV in the searches and then at 540 eV. HSE06, DD-PBE0 and HISS are single points at those structures, at 510 eV. DD-PBE0 has 1/ε∞ = 0.26 of exact exchange, by the film's calculated ε∞, and HISS is a double range-separated hybrid. An even number of electrons was relaxed without spin, and then tested for a lower magnetic state in r²SCAN, but in the hybrids only at saddles with a narrow gap. \"HSE06, relaxed\" is no single point, but has each structure converged again in HSE06. At each charge DFT relaxed starting structures about the site, and for a full shell that stayed there a learned potential proposed more. The lowest form at the site was taken, which needn't be the lowest in the cell. Where hops were searched, it then settled, step by step, into any lower minimum that it reaches with its electrons kept, either over less than 0.2 eV or, if that minimum is no hop away, by a way no higher than its lowest hop. Values are for the settled form unless they say otherwise. H was searched throughout one sphere, of radius 3.5 Å about an O, so its forms lie at different places. At +1 it's a hydroxyl. At −1 it was searched as H⁻ on metal, and separately as a hydroxyl beside two electrons that metals trap within 4.2 Å of the H, and a level takes the lower of those in each method unless it says otherwise. That second search mostly began by drawing two metals together as the O between them made way. It had no learned potential, hops or settling, so how fast its form arises is unknown, and charge 0 wasn't started from it. A formation energy has the Fermi level at the conduction edge, counts O from ½O₂ and H from ½H₂ at rest, and has Kumagai and Oba's correction for a charge's images. A level (q/q′) is the Fermi level at which those charges tie. Levels are counted from the same method's conduction edge in the perfect cell, with its atoms at rest, so a negative one is in the gap and a positive one in the band. That edge is at Γ, from a 2×2×2 mesh. Electrons that spread over more than a quarter of the atoms are the band's, and give no value. Atoms' shares and charges, lengths and harmonic wavenumbers are r²SCAN's. A free energy adds the ideal gas and three modes for each atom that comes or goes, and no other change in the film's vibrations or edges. To see whether the glass itself had relaxed, each full shell's form was undone, with any missing O put back in the best of up to 25 holes. A form one hop away wasn't, and may include such a gain. It's the end of one of the lowest few hops, and others may end lower. In, Ga and Zn count as bonded to O within 2.65, 2.35 and 2.5 Å, and to H within 2.45, 2.2 and 2.25. A bond to O is broken or made if it passes that by 0.15 Å on both sides. Coordinates are in Å from the O, the vacant site, the H or the middle of two H.", "film's_making": "The film is modelled by 7 cubic, periodic and stoichiometric cells of 162 atoms, with no surface and no hydrogen of their own. A learned potential cooled each from a melt, at 10 K/ps from 1,900 to 700 K, at no pressure. 3 more of this film's cells were dropped for beginning to crystallise. r²SCAN relaxed the cells to zero pressure, though a cube keeps a shear stress of about 1 GPa, and aged them: it put a vacancy (neutral, and +2) or a proton at each O, or a hydride beside each metal atom, relaxed, undid that and relaxed again, and kept any form that was over 0.04 eV lower with no O–O or metal–metal bond. A wider search can still find lower ones. A sputtered or ALD film isn't made so, and its structure may differ.", "known_errors": "At 34 sites r²SCAN's search was repeated with twice the effort and another seed. Of their 60 forms, 49 kept their energy within 0.05 eV. Seven came out lower, by up to 0.4 eV (about 30% of r²SCAN's gap), and four higher, by up to 0.75. Forms in five compositions were relaxed again in cells eight times as large, in r²SCAN at the lower cutoff and with no new search. Some bare vacancies then gave their electrons to the band, and fell by 0.4 to 1.5 eV (30% of r²SCAN's gap or more), so the small cell can hold forms that a film wouldn't. They were all three neutral ones whose filled level lay within 0.3 eV of the conduction edge, three of 13 from there to 0.7, and seven of nine at +1 within 0.6, but none of 13 deeper forms. With electrons kept at the defect, 39 levels moved by 0.05 eV (root mean square; 4% of that gap), and 81 formation energies by 0.06, but 20 others, in which more than five atoms move over 0.5 Å, by 0.18 (15%). At the same structures, 16 r²SCAN levels differed in VASP by 0.04 eV, and 40 formation energies by 0.07 (root mean squares; 3 and 5% of the gap). From each method's conduction edge, 29 levels lay on average 0.57 eV higher in r²SCAN than in the RPA with G₀W₀'s edge, and 0.40 higher in HSE06 (19 and 14% of G₀W₀'s gap). DD-PBE0's and HISS's differed from the RPA's by 2 and 5% of it (root mean squares), though their gaps are 17% wider. Those tests were made before the hydroxyl was searched at −1. With about twice the starts its energy stayed within 0.05 eV at 17 of 24 sites, fell at six, by up to 0.3 eV (about 25% of r²SCAN's gap), and rose at one, by 0.4. A site then also starts from the whole cell's other minima, which lowered about one in eight, by a median of 0.3 eV and up to 1.2. Others may be missed by as much. In cells eight times as large, 20 forms with two electrons trapped beside one H were relaxed again too. Five of the nine whose filled level lay over r²SCAN's conduction edge or within 0.3 eV of it gave them to the band, but none of 11 deeper ones. With their electrons kept, their levels moved by 0.05 eV (root mean square; 3% of r²SCAN's gap). With the hydroxyl, 13 r²SCAN levels differed in VASP by 0.02 eV (2% of the gap), and 11 lay on average 0.57 eV over the RPA's, HSE06's 0.36 over, DD-PBE0's 0.04 under and HISS's 0.06 over (19, 12, 1 and 2% of G₀W₀'s gap). The correction for images puts its whole charge at the H, which by a model of two point charges lowers its level by about 0.02 eV.", "lab_check": "We found no measured thermodynamic level or formation energy of this defect in an amorphous film, so those and their trends with composition are unchecked. r²SCAN and HSE06 make H a shallow donor in crystalline ZnO, In₂O₃ and β-Ga₂O₃, as H or muonium is observed to be, while DD-PBE0 and HISS put its (+1/−1) level 0.3 eV under β-Ga₂O₃'s conduction edge. In dense amorphous InGaZnO₄ each method makes the lowest H⁺ stabler than the lowest H⁻ up to the conduction edge, in all eight cells, and in HSE06 no neutral atom was stable at any of 58 sites, as measured carriers and muons imply. A hydroxyl beside two trapped electrons, which was searched after that check, is stabler than the cell's lowest H⁺ at the edge in one of them in DD-PBE0 and HISS, and in none in r²SCAN or HSE06. With no bar set, H⁻'s filled level there (at the 50 or so sites where it stood out from the valence band) was on average 27% shallower in HSE06 than a measured state that grows with H but may be OH's, and 3 to 6% deeper in HISS and DD-PBE0. Five of hydrogen's harmonic wavenumbers in crystalline ZnO and In₂O₃ were 5.3% from measured ones in r²SCAN (root mean square, with the stretches' anharmonicity taken out), which just misses our bar of 5%. HSE06's gap of amorphous InGaZnO₄ is 21% under measured ones, and DD-PBE0's and HISS's are 8 to 9% over.", "cell": {"atoms": "In24 Ga12 Zn36 O90", "side_Å": 12.56, "film's_density_g/cm³": 6.06}, "site": "cell 1, site 117, an O that was chosen at random, apart from its cell's others", "cell's_gap_eV": {"r²SCAN": 0.93, "HSE06": 2.02, "DD-PBE0": 2.81, "HISS": 2.91, "HSE06, relaxed": 2.08}, "calculated_static_permittivity_in_the_correction": 14.4, "charges": [{"charge": "+1", "starting_structures": "60, of which 18 went to another place or bonding", "hydrogen_is": "a hydroxyl", "hydrogen": [{"nearest_O_Å": 0.986, "next_O_Å": 1.88, "between_those_O_Å": 2.66, "nearest_O's_metals": "Zn at 2.07 Å (5 O), In at 2.23 Å (6 O), In at 2.30 Å (6 O)", "Bader_charge_e": 0.6}], "from_the_chosen_site_Å": 3.26, "film's_change": {"furthest_move": "O by 0.83 Å", "move_over_0.5_Å": "2 O", "bonds_broken": "1 In–O and 1 Zn–O", "bonds_made": "1 Zn–O"}, "atoms_within_3.5_Å_xyz": "H 0.00 0.00 0.00; O 0.40 0.88 0.20; O -1.46 -0.55 -1.06; In -1.22 1.52 -1.29; O -0.66 -1.10 1.98; Zn 2.40 0.44 0.48; In 0.00 0.90 2.40; O 2.19 -1.79 0.29; Zn -2.97 -0.64 0.16; In 0.58 -2.70 1.45; In -0.92 -2.11 -2.29; O 0.09 1.50 -2.94; O -0.79 -3.20 -0.45; O -3.07 1.33 0.06; O 2.19 0.44 2.52; O 3.09 0.75 -1.39; Zn 1.85 1.84 -2.31", "H's_wavenumbers_cm⁻¹": [3356, 1042, 892], "formation_energy_eV": {"r²SCAN": -1.1, "HSE06": -1.04, "DD-PBE0": -0.71, "HISS": -0.75, "HSE06, relaxed": -1.01}, "of_which_the_images'_correction_in_r²SCAN_eV": 0.1, "a_lower_form_one_hop_away": {"hop": "the proton moves to another O", "barrier_in_r²SCAN_eV": 0.29, "formation_energy_eV": {"r²SCAN": -1.54, "HSE06": -1.38, "DD-PBE0": -1.05, "HISS": -1.05, "HSE06, relaxed": -1.35}}, "to_add_for_a_free_energy_eV": {"for its H, against 0.05 bar of H₂": {"100 °C": 0.45}}}, {"charge": "0", "searched_without": "any start from the hydroxyl beside trapped electrons, which with one electron may be a form too, and the lowest", "starting_structures": "2, of which 2 gave electrons to the conduction band", "no_form": "r²SCAN found none here, and the hybrids weren't tried."}, {"charge": "−1", "searched_as": "H⁻ on metal", "starting_structures": "45, of which 8 went to another place or bonding and 12 gave electrons to the conduction band", "hydrogen_is": "H on metal", "hydrogen": [{"nearest_O_Å": 2.373, "its_metals": "Zn at 1.61 Å (3 O), Zn at 1.86 Å (4 O), Zn at 2.12 Å (4 O)", "Bader_charge_e": -0.42}], "from_the_chosen_site_Å": 3.12, "film's_change": {"furthest_move": "O by 0.49 Å", "bonds_broken": "1 In–O and 1 Zn–O", "bonds_made": "1 In–O, 1 Ga–O and 1 Zn–O"}, "atoms_within_3.5_Å_xyz": "H 0.00 0.00 0.00; Zn -0.76 0.09 1.42; Zn -0.68 1.42 -1.00; Zn 0.57 -1.27 -1.60; Zn 1.77 1.00 1.11; O 0.51 2.29 0.38; O 0.69 0.61 -2.22; O -0.98 -1.94 1.03; O -2.49 0.31 -1.00; O 2.03 -0.82 1.61; Zn 0.92 -2.62 1.10; In -2.42 -1.84 -0.56; O -1.14 -1.82 -2.23; O 1.80 -2.43 -0.69; O -2.13 1.60 1.73; O 3.24 0.68 -0.23; O -0.96 -0.26 3.25; Zn 2.51 1.28 -1.95", "H's_wavenumbers_cm⁻¹": [1558, 979, 709], "highest_filled_Kohn–Sham_level_with_over_8%_on_H,_where_near_or_over_the_valence_edge_eV": {"r²SCAN": -0.43, "HSE06": -1.33, "DD-PBE0": -2.09, "HISS": -2.07, "HSE06, relaxed": -1.46}, "formation_energy_eV": {"r²SCAN": 1.65, "HSE06": 1.44, "DD-PBE0": 1.1, "HISS": 1.09, "HSE06, relaxed": 1.38}, "of_which_the_images'_correction_in_r²SCAN_eV": 0.1, "a_lower_form_one_hop_away": {"hop": "H moves among the metals", "barrier_in_r²SCAN_eV": 0.84, "formation_energy_eV": {"r²SCAN": 1.52, "HSE06": 1.35, "DD-PBE0": 1.0, "HISS": 1.0, "HSE06, relaxed": 1.3}}, "to_add_for_a_free_energy_eV": {"for its H, against 0.05 bar of H₂": {"100 °C": 0.32, "250 °C": 0.44}}}, {"charge": "−1", "searched_as": "a hydroxyl beside two trapped electrons", "starting_structures": "98, of which 56 gave electrons to the conduction band, 7 trapped their charge elsewhere in the film and 8 went to another place or bonding", "hydrogen_is": "a hydroxyl", "hydrogen": [{"nearest_O_Å": 1.059, "next_O_Å": 1.34, "between_those_O_Å": 2.39, "nearest_O's_metals": "Zn at 2.03 Å (3 O), Zn at 2.08 Å (5 O), Zn at 2.09 Å (4 O), Zn at 2.20 Å (5 O)", "Bader_charge_e": 0.62}], "trapped_electrons": {"of_the_highest_filled_level": "Zn with 3 O has 21% (and gains 0.57 e), Zn with 3 O has 18% (and gains 0.41 e)", "closest_of_those_metals": "Zn–Zn at 2.43 Å, against 3.00 in the perfect film"}, "from_the_chosen_site_Å": 3.07, "film's_change": {"furthest_move": "O by 2.55 Å", "move_over_0.5_Å": "4 O and 3 Zn", "bonds_broken": "1 In–O and 4 Zn–O", "bonds_made": "1 In–O and 5 Zn–O"}, "atoms_within_3.5_Å_xyz": "H 0.00 0.00 0.00; O 0.47 0.86 -0.40; O -0.57 -1.17 0.30; Zn 1.30 -1.87 0.31; Zn 1.02 -0.09 -2.17; Zn -0.12 2.21 1.07; In -2.07 -0.69 -1.21; Zn 2.13 1.58 0.51; In -0.85 -1.04 2.37; O -0.61 1.12 2.52; O 2.30 -1.29 -1.31; O -0.72 -0.62 -2.84; Zn -0.32 2.48 -1.65; O -2.12 1.49 -1.60; O 1.47 -1.37 2.31; O 0.96 3.25 -0.21", "H's_wavenumbers_cm⁻¹": [1948, 1314, 1290], "trapped_electrons'_Kohn–Sham_level_eV": {"r²SCAN": 0.07, "HSE06": -0.38, "DD-PBE0": -1.08, "HISS": -0.78, "HSE06, relaxed": -0.48}, "formation_energy_eV": {"r²SCAN": 1.21, "HSE06": 1.04, "DD-PBE0": 0.72, "HISS": 0.8, "HSE06, relaxed": 0.99}, "of_which_the_images'_correction_in_r²SCAN_eV": 0.08, "relaxed_at_+1,_in_r²SCAN_at_the_lower_cutoff": {"over_the_form_given_at_+1_eV": 1.26, "film's_furthest_atom_from_its_first_place_Å": 1.91}}], "level_(+1/−1)_from_the_conduction_edge_eV": {"r²SCAN": 1.15, "HSE06": 1.04, "DD-PBE0": 0.71, "HISS": 0.78, "HSE06, relaxed": 1.0}, "that_level_with_each_form_at_−1_eV": {"searched as H⁻ on metal": {"r²SCAN": 1.38, "HSE06": 1.24, "DD-PBE0": 0.9, "HISS": 0.92, "HSE06, relaxed": 1.19}, "searched as a hydroxyl beside two trapped electrons": {"r²SCAN": 1.15, "HSE06": 1.04, "DD-PBE0": 0.71, "HISS": 0.78, "HSE06, relaxed": 1.0}}, "that_level_with_the_lower_forms_one_hop_away_eV": {"r²SCAN": 1.37, "HSE06": 1.21, "DD-PBE0": 0.88, "HISS": 0.93, "HSE06, relaxed": 1.17}, "stable_charge_at_the_conduction_edge,_before_any_hop": {"r²SCAN": "+1", "HSE06": "+1", "DD-PBE0": "+1", "HISS": "+1", "HSE06, relaxed": "+1"}, "those_methods_agree_on_it": true, "repeats": [{"method": "Exact exchange with RPA correlation in our DFT code, on r²SCAN's orbitals, with a screening cutoff of 200 eV and at the same k-point and structures. The program warns of so coarse a mesh, but in one InGaZnO₄ cell a 2×2×2 one moved a level and two barriers by under 0.01 eV (about 1% of a barrier). The gap and the edge are G₀W₀'s, on r²SCAN, with a 2×2×2 mesh and a screening cutoff of 100 eV, and the images' correction is r²SCAN's.", "cell's_gap_eV": 2.38, "level_(+1/−1)_with_the_first_form_at_−1,_from_the_conduction_edge_eV": 0.89}], "notes": ["In the second form at −1, in r²SCAN, the highest filled level lies over the conduction edge or within 0.3 eV of it, so in a larger cell the band may take its electrons.", "In the second form at −1, a start whose charge was trapped further off, and so doesn't count as this defect's, lay 0.2 eV lower in the search.", "In the second form at −1, the film doesn't go back once the defect is undone, but in r²SCAN stays 0.16 eV over where it began."], "note_on_the_runs": "A run of rough relaxations has up to four, with the time of all and the steps of the longest.", "run_times": ["rough r²SCAN relaxations of a search, in our DFT code, 30 runs (162 to 163 atoms): 38 to 449 s each on 8 vCPUs (AMD EPYC, Intel Xeon).", "relaxations with a learned potential, and not DFT, 2 runs (163 atoms): 6 to 7 s each on one shared H100.", "rough r²SCAN relaxations of a search, in our DFT code, 30 runs (162 to 163 atoms): 89 to 2,115 s each on 4 vCPUs (AMD EPYC, Intel Xeon).", "r²SCAN relaxation and single point, in our DFT code, 5 runs (162 to 163 atoms): 154 to 1,316 s each on 8 vCPUs (AMD EPYC, Intel Xeon).", "single points in HSE06, DD-PBE0, HISS, with the search for lower states, in our DFT code, 3 runs (163 atoms): 42 to 45 s each on one H100.", "HSE06 relaxation and single point, in our DFT code, 3 runs (163 atoms): 22 to 26 s each on one H100.", "r²SCAN force constants by finite differences, in our DFT code, 3 runs (163 atoms): 146 to 568 s each on 8 vCPUs (AMD EPYC, Intel Xeon).", "the molecule H₂ in each method, in our DFT code (2 atoms): 46 s on one H200.", "single point with r²SCAN, then GW, in our DFT code (162 atoms): 39 s on one H100.", "single point with r²SCAN, then the RPA, in our DFT code, 2 runs (163 atoms): 82 s each on one H100.", "rough r²SCAN relaxations of a search, in our DFT code (162 atoms): 9 s on one H200.", "r²SCAN relaxation and single point, in our DFT code (162 atoms): 15 s on one H200.", "single points in HSE06, DD-PBE0, HISS, with the search for lower states, in our DFT code (162 atoms): 49 s on one H200.", "HSE06 relaxation and single point, in our DFT code (162 atoms): 23 s on one H200.", "single points in r²SCAN, HSE06, DD-PBE0, HISS, with the search for lower states, in our DFT code (162 atoms): 124 s on one H200.", "single points in HSE06, with the search for lower states, in our DFT code (162 atoms): 36 s on one H200."]}